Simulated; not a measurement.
{"formula": "CsAgCmSe3", "space_group": "Cmcm", "property": "electric field gradients and quadrupole couplings", "method": {"name": "r²SCAN+rVV10", "program": "dft", "known_error": "In our tests on 74 crystals, none a known magnet or with a U, 83 quadrupole couplings lay typically 10% from the measured ones, but small ones can be far off, and in four salts with nearly degenerate d orbitals Fe's Mössbauer splittings were mostly 1.6 to 3 times too large."}, "notes": ["The gradients are for atoms at rest. Vzz is the tensor's principal value of largest size. A coupling is the size of eQVzz/h, for the isotope's tabulated quadrupole moment Q (Stone, IAEA, INDC(NDS)-0833, 2021). A site's number counts its element's sites in the structure's order.", "Spin–orbit coupling is left out, which can move the gradients at and beside Cm. In our tests it moved some heavy elements' by next to nothing, and Bi's in Bi₂Se₃ by over half.", "The gradients are those of the magnetic state, whose order, uneven filling of the orbitals or slight distortion can give a site a gradient or an asymmetry that the structure's symmetry forbids. Where it makes a site's atoms differ, the largest is given. An NQR line leaves out the hyperfine field of that order, which would split it.", "The remaining notes are on the crystal's structure and ground state.", "Nearly all the compounds of Cm from which the hull is built are copies of like elements' compounds, so a missing competing phase is likelier than usual."], "caution": "Some of these results are doubtful; see the notes after them.", "values": {"sites": {"Cs": {"Vzz_1e21_V_per_m2": 5.76, "asymmetry": 0.06, "Vzz_axis": "along a", "isotope": "133Cs", "quadrupole_coupling_size_MHz": 0.478, "highest_NQR_line_MHz": 0.102}, "Ag": {"Vzz_1e21_V_per_m2": -3.38, "asymmetry": 0.21}, "Cm": {"Vzz_1e21_V_per_m2": null}, "Se1": {"Vzz_1e21_V_per_m2": -8.94, "asymmetry": 0.51}, "Se2": {"Vzz_1e21_V_per_m2": 10.0, "asymmetry": 0.26}}}, "structure": {"cell": {"a": 4.232, "b": 15.514, "c": 11.038}, "sites": [["Cs", "4c", 0, 0.2577, 0.25], ["Ag", "4c", 0, 0.547, 0.25], ["Cm", "4a", 0, 0, 0], ["Se", "4c", 0, 0.9452, 0.25], ["Se", "8f", 0, 0.3758, 0.5427]], "relaxed_in": "r²SCAN+rVV10", "starting_structure": "a guess, made by putting other elements into another crystal's structure, with its cell estimated from like compounds, by learned potentials and a fit to DFT's volumes"}, "ground_state": {"method": "r²SCAN+rVV10", "program": "dft", "energy_above_hull_meV_per_atom": 58, "magnetic_order": "ferromagnetic", "kind_of_order_is_decided_in_this_method": false}, "notes_on_the_results": {"notes": ["In 10²¹ V/m², Vzz comes out as −8.46 (asymmetry 0.81) at Cm. That isn't given as a value, since the f shell may be partly filled, and this calculation can't be relied on for which of its orbitals are filled.", "At Ag, Se1 and Se2, a coarser mesh of k-points may change the gradient by up to a quarter, or by 0.04 × 10²¹ V/m² where it is small.", "Where the asymmetry is near 1, Vzz's sign and axis say little.", "The remaining notes are on the crystal's structure and ground state.", "The magnetic order is undecided, since the lowest states are too close to rank with confidence.", "r²SCAN+rVV10 can choose the wrong magnetic order in a metal."]}, "run_times": {"this_property": ["r²SCAN+rVV10 single point with electric field gradients, 2 runs (12 atoms, spin-polarised): 1.9 min (288 k-points) and 7.3 min (480 k-points) on 16 vCPUs (Intel Xeon)."]}}